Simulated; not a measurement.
{"title": "On YF₃(010) with one added YF₃ unit, one Y atom takes 3 Cl in exchange for the surface's halide", "sort": "ligand exchange", "process": "A model of a step in thermal atomic layer etching. Materials and reagents are varied systematically, so this pair needn't be a known or workable etch.", "surface": "YF₃(010) with one added YF₃ unit. The reacting atom is the added Y. It starts with 6 F as neighbours, of which 1 F is terminal.", "notation": "Each energy is that of its equation's right side less the left, so it's negative where energy is released. What isn't in square brackets is a gas.", "series": [{"series": "On fluorides and fluorinated surfaces, a metal atom takes 3 Cl in exchange for the surface's halide", "what_changes": "the surface", "here": "YF₃(010) with one added YF₃ unit"}, {"series": "On YF₃(010) with one added YF₃ unit, one Y atom takes 3 of an anionic ligand in exchange for the surface's halide", "what_changes": "the ligand", "here": "Cl"}, {"series": "On YF₃(010) with one added YF₃ unit, one Y atom takes one Cl after another", "what_changes": "their number", "here": 3}, {"series": "On fluorides and fluorinated surfaces, a metal atom takes as many Cl as its valence", "what_changes": "the surface", "here": "YF₃(010) with one added YF₃ unit"}], "method": {"slab": "The slab was cut from the crystal, at r²SCAN+rVV10's lattice, as a stoichiometric and nonpolar one whose ending the learned potential PET-MAD chose. Both its sides were relaxed in r²SCAN+rVV10 before its lowest atoms were held. One formula unit was then put on top, in the lowest place that the potential found, as a model of a rough surface. For this record DFT relaxed all but the 36 held atoms of the slab's 148 (Y₃₇F₁₁₁), in a periodic cell of 13.02 by 13.46 Å at 71° (1.66 nm²) that is 32.5 Å high.", "dft": "Plane-wave PAW DFT in our DFT code, with a cutoff of 570 eV (around which the plane waves fade out), the Γ point alone, Gaussian smearing of 0.02 eV and a dipole correction. Each gas is one molecule in a box, at the same cutoff. Structures were converged on r²SCAN+rVV10's own forces, to 0.03 eV/Å unless a doubt says otherwise, by our optimiser, in which a learned potential only chooses the next point. Each energy is then a single point with a search for lower electronic states, magnetic ones included. The values in HSE06-D3(BJ), rev-vdW-DF2, RPBE and ωB97M-V are such single points on r²SCAN+rVV10's structures, and not those methods' own minima or saddles. RPBE has no dispersion term, so can put a state that dispersion binds, as it does a large adsorbed molecule, far too high.", "search": "Each changed surface was searched with the potential PET-MAD-S 1.6, learned from r²SCAN without spin, with D3(BJ) added, in 432 to 480 relaxations from random starts, short hot dynamics, ligands placed anew and hops of anions. Only forms in which every ligand is whole and bonded to the reacting atom, and no other metal atom has moved by over 1.6 Å, were counted. Those counts include a deeper search, from new starts and with more moves of anions, for the surface with 2 Cl on its Y atom and 2 F fewer, the surface with 3 Cl on its Y atom and 3 F fewer and the surface without its Y atom and 3 F. The vacancy was also searched without the limit on moves, which gained 0.1 eV at most. Molecules' shapes and spins were searched with the learned potential OrbMol-v2. DFT relaxed the lowest one or few of each, and its own lowest is given. A lower form may exist.", "crystal": "The bulk crystal is YF₃ in the space group Pnma, relaxed in r²SCAN+rVV10, with a 4×3×5 mesh of k-points."}, "known_errors": ["This sort missed our check against the temperatures at which chlorosilanes and TiCl₄ begin to etch fluoride powders, which tests only an order. Over 17 cases, the energy of an atom's whole removal from one flat face in r²SCAN+rVV10 put 28 of 38 like pairs (74%) in the measured order, where the mark was 75% and chance gives 50%. Those cases rest on seven slabs, and no other ligand or sort of surface was tested.", "A search with twice the effort and another seed led DFT to a form of one of the changed surfaces over 0.1 eV lower in 11 of 46 repeated cases (by up to 1.33 eV). Those repeats were made without any deeper search. On halides, slabs with 1.5 to 2.1 times the atoms changed 12 cases' energies by 0.076 eV on average (2.1% of their mean size), and by at most 0.22. VASP, on the same structures and where it found the same total moments, changed 26 cases' energies by 0.035 eV on average (1.3% of their mean size), and by at most 0.18. A finer k-mesh changed 24 cases' energies by 0.007 eV on average (0.2% of their mean size), and by at most 0.08.", "With two or more ligands on the atom, one search alone can miss a far lower form. ", "Molecules and crystals passed our check of the changes between like cases, against measured or tabulated enthalpies, which include the vibrations that these energies lack. r²SCAN+rVV10's mean errors, with their shares of the enthalpies' mean size, were 0.17 eV (5%) for 19 sublimations of halides, 0.10 eV (9%) for 13 gaseous dimers and adducts, 0.31 eV (33%) for 9 gas reactions that each exchange two to four F for Cl (half of it from InF₃ alone) and 0.33 eV (35%) for 4 reactions that form gaseous acetylacetonates. In the first two groups its values mostly lie above the enthalpies. On r²SCAN+rVV10's structures the four shares were 4, 8, 50 and 52% in HSE06-D3(BJ); 11, 10, 39 and 46% in rev-vdW-DF2; 43, 42, 41 and 53% in RPBE; 4, 5, 35 and 24% in ωB97M-V.", "Energies are electronic ones, extrapolated to no smearing, with no zero-point, thermal or entropy terms and no spin–orbit coupling. They hold for this slab and coverage, and the slab's size wasn't varied for this case.", "These are differences between minima. No barrier was calculated, nor any decomposition of the ligands, and each gas is the one written molecule, though some would condense or form larger ones."], "values": [{"quantity": "energy to take up the last ligand from its acid", "definition": "[the surface with 2 Cl on its Y atom and 2 F fewer] + HCl → [the surface with 3 Cl on its Y atom and 3 F fewer] + HF", "eV": {"r²SCAN+rVV10": 0.26, "HSE06-D3(BJ)": 0.15, "rev-vdW-DF2": 0.3, "RPBE": 0.5, "ωB97M-V": 0.21}, "agreement": "The 4 methods with dispersion agree on the sign, and span 0.15 eV, or 58% of r²SCAN+rVV10's value. RPBE, without dispersion, has the same sign as r²SCAN+rVV10."}, {"quantity": "energy for the atom to leave with its ligands", "definition": "[the surface with 3 Cl on its Y atom and 3 F fewer] → [the surface without its Y atom and 3 F] + YCl₃", "eV": {"r²SCAN+rVV10": 2.99, "HSE06-D3(BJ)": 2.95, "rev-vdW-DF2": 2.53, "RPBE": 1.01, "ωB97M-V": 2.99}, "agreement": "The 4 methods with dispersion agree on the sign, and span 0.46 eV, or 15% of r²SCAN+rVV10's value. RPBE, without dispersion, has the same sign as r²SCAN+rVV10."}, {"quantity": "energy for the atom to leave as its plain halide", "definition": "[the starting surface] → [the surface without its Y atom and 3 F] + YF₃", "eV": {"r²SCAN+rVV10": 3.49, "HSE06-D3(BJ)": 3.33, "rev-vdW-DF2": 3.0, "RPBE": 1.92, "ωB97M-V": 3.41}, "agreement": "The 4 methods with dispersion agree on the sign, and span 0.49 eV, or 14% of r²SCAN+rVV10's value. RPBE, without dispersion, has the same sign as r²SCAN+rVV10."}, {"quantity": "energy of the whole removal from this site", "definition": "[the starting surface] + 3 HCl → [the surface without its Y atom and 3 F] + YCl₃ + 3 HF", "eV": {"r²SCAN+rVV10": 3.61, "HSE06-D3(BJ)": 3.27, "rev-vdW-DF2": 3.3, "RPBE": 2.19, "ωB97M-V": 3.53}, "agreement": "The 4 methods with dispersion agree on the sign, and span 0.34 eV, or 9% of r²SCAN+rVV10's value. RPBE, without dispersion, has the same sign as r²SCAN+rVV10."}, {"quantity": "energy of the whole removal from the bulk crystal", "definition": "[one Y atom's share of the bulk crystal] + 3 HCl → YCl₃ + 3 HF", "eV": {"r²SCAN+rVV10": 4.93, "HSE06-D3(BJ)": 4.44, "rev-vdW-DF2": 4.42, "RPBE": 2.89, "ωB97M-V": 4.93}, "agreement": "The 4 methods with dispersion agree on the sign, and span 0.51 eV, or 10% of r²SCAN+rVV10's value. RPBE, without dispersion, has the same sign as r²SCAN+rVV10."}, {"quantity": "energy to take up the last ligand from another reagent", "definition": "[the surface with 2 Cl on its Y atom and 2 F fewer] + SiCl₄ → [the surface with 3 Cl on its Y atom and 3 F fewer] + SiFCl₃", "eV": {"r²SCAN+rVV10": -0.28, "HSE06-D3(BJ)": -0.29, "rev-vdW-DF2": -0.18, "RPBE": 0.04, "ωB97M-V": -0.31}, "agreement": "The 4 methods with dispersion agree on the sign, and span 0.13 eV, or 46% of r²SCAN+rVV10's value. RPBE, without dispersion, has the opposite sign to r²SCAN+rVV10."}, {"quantity": "energy of the whole removal from this site by that reagent", "definition": "[the starting surface] + 3 SiCl₄ → [the surface without its Y atom and 3 F] + YCl₃ + 3 SiFCl₃", "eV": {"r²SCAN+rVV10": 1.98, "HSE06-D3(BJ)": 1.97, "rev-vdW-DF2": 1.86, "RPBE": 0.8, "ωB97M-V": 1.96}, "agreement": "The 4 methods with dispersion agree on the sign, and span 0.12 eV, or 6% of r²SCAN+rVV10's value. RPBE, without dispersion, has the same sign as r²SCAN+rVV10."}], "notes": ["In the search for the surface with 3 Cl on its Y atom and 3 F fewer, the learned potential met a form 0.35 eV below its own lowest, in which a ligand was no longer bonded to the reacting atom, and which DFT didn't calculate. That form was passed over, so the state may be metastable."], "states": {"about": "All of these are r²SCAN+rVV10's, unless a key names another method. An atom's number is its place in the cell, and a bonded neighbour is any atom within about 1.3 times the sum of the covalent radii. A slab's gap and edges are those of the whole thin slab at its k-points, surface states and underside included, so they aren't the material's own. Where a molecule has no bound empty level, its LUMO is a state of its box. The dipole is the whole cell's, and is positive where its positive end is on top. Numbers differ from state to state. Positions are those of the reacting atom, its ligands and their bonded neighbours, or of the atoms around a vacancy, with the vacuum along +z.", "each": [{"state": "the starting surface", "formula": "Y₃₇F₁₁₁", "bonded_neighbours_Å": {"Y145": "F146 1.98, F148 2.11, F147 2.16, F130 2.22, F131 2.37, F105 2.49"}, "bonds_that_tie_it_to_the_surface_Å": {"Y145": [2.11, 2.16, 2.22, 2.37, 2.49]}, "bader_charges_e": {"Y145": 2.36}, "gap_eV": {"r²SCAN+rVV10": 7.2, "HSE06-D3(BJ)": 8.52}, "band_edges_from_the_vacuum_eV": {"r²SCAN+rVV10": {"highest_filled": -9.33, "lowest_empty": -2.13}, "HSE06-D3(BJ)": {"highest_filled": -10.44, "lowest_empty": -1.92}}, "dipole_e_Å": -0.48, "positions_Å": "F105 6.87 3.29 14.33; F130 4.60 3.50 15.76; F131 5.82 1.09 15.51; Y145 6.50 2.97 16.78; F146 6.09 2.66 18.69; F147 6.69 5.06 16.26; F148 8.32 2.03 16.26"}, {"state": "the surface with 2 Cl on its Y atom and 2 F fewer", "formula": "Y₃₇Cl₂F₁₀₉", "other_starts_relaxed_by_dft_lie_higher_by_eV": [0.02, 0.06, 0.08], "bonded_neighbours_Å": {"Y144": "F146 2.10, F145 2.11, F130 2.31, F105 2.49, Cl148 2.46, Cl147 2.75"}, "bonds_that_tie_it_to_the_surface_Å": {"Y144": [2.1, 2.11, 2.31, 2.49]}, "ligands'_bonds_to_metal_atoms_Å": ["Cl: Cl147–Y10 2.84, Cl147–Y32 2.77, Cl147–Y144 2.75", "Cl: Cl148–Y144 2.46"], "rise_from_its_starting_place_Å": 0.08, "bader_charges_e": {"Y144": 2.29, "Cl147": -0.74, "Cl148": -0.73, "sum over the ligands": -1.47}, "gap_eV": {"r²SCAN+rVV10": 5.46, "HSE06-D3(BJ)": 6.37}, "dipole_e_Å": -0.73}, {"state": "the surface with 3 Cl on its Y atom and 3 F fewer", "formula": "Y₃₇Cl₃F₁₀₈", "other_starts_relaxed_by_dft_lie_higher_by_eV": [0.12, 0.19, 0.19], "bonded_neighbours_Å": {"Y143": "F145 2.10, F144 2.11, F105 2.47, Cl147 2.45, Cl146 2.79, Cl148 2.80"}, "bonds_that_tie_it_to_the_surface_Å": {"Y143": [2.1, 2.11, 2.47]}, "ligands'_bonds_to_metal_atoms_Å": ["Cl: Cl146–Y31 3.06, Cl146–Y32 2.74, Cl146–Y143 2.79", "Cl: Cl147–Y143 2.45", "Cl: Cl148–Y10 2.85, Cl148–Y32 2.77, Cl148–Y143 2.80"], "rise_from_its_starting_place_Å": 0.16, "bader_charges_e": {"Y143": 2.27, "Cl146": -0.75, "Cl147": -0.73, "Cl148": -0.74, "sum over the ligands": -2.22}, "gap_eV": {"r²SCAN+rVV10": 5.47, "HSE06-D3(BJ)": 6.4}, "band_edges_from_the_vacuum_eV": {"r²SCAN+rVV10": {"highest_filled": -7.99, "lowest_empty": -2.52}, "HSE06-D3(BJ)": {"highest_filled": -8.62, "lowest_empty": -2.21}}, "dipole_e_Å": -0.76, "positions_Å": "Y10 6.24 -0.90 14.13; Y31 6.19 5.67 14.19; Y32 4.48 2.29 14.06; F105 6.78 3.29 14.47; Y143 6.86 3.35 16.94; F144 7.03 5.31 16.19; F145 8.40 2.08 16.29; Cl146 4.32 4.14 16.08; Cl147 6.82 3.40 19.38; Cl148 5.62 0.95 16.21"}, {"state": "HCl", "formula": "HCl", "bonded_neighbours_Å": {"H1": "Cl2 1.28"}, "bader_charges_e": {"H1": 0.29, "Cl2": -0.29}}, {"state": "HF", "formula": "HF", "bonded_neighbours_Å": {"H1": "F2 0.92"}, "bader_charges_e": {"H1": 0.72, "F2": -0.72}}, {"state": "the surface without its Y atom and 3 F", "formula": "Y₃₆F₁₀₈", "bonded_neighbours_Å": {"F130": "Y32 2.22, Y31 2.22", "F131": "Y10 2.22, Y32 2.22", "F105": "Y28 2.27, Y31 2.39, Y32 2.46", "Y28": "8 F at 2.22 to 2.46", "Y31": "8 F at 2.22 to 2.45"}, "gap_eV": {"r²SCAN+rVV10": 7.86, "HSE06-D3(BJ)": 9.2}, "dipole_e_Å": 0.0, "positions_Å": "Y28 9.03 2.39 14.11; Y31 6.16 5.57 14.11; F105 6.96 3.32 14.15; F130 4.95 4.20 15.37; F131 5.91 1.01 15.37"}, {"state": "YCl₃", "formula": "YCl₃", "bonded_neighbours_Å": {"Y1": "Cl3 2.44, Cl4 2.44, Cl2 2.44"}, "bader_charges_e": {"Y1": 2.15, "Cl2": -0.72, "Cl3": -0.72, "Cl4": -0.72}, "homo_lumo_gap_eV": {"r²SCAN+rVV10": 4.84, "HSE06-D3(BJ)": 5.5}, "positions_Å": "Y1 7.62 8.11 7.67; Cl2 9.96 8.35 7.01; Cl3 6.05 7.00 6.18; Cl4 6.86 9.00 9.81"}, {"state": "YF₃", "formula": "YF₃", "bonded_neighbours_Å": {"Y1": "F2 1.99, F4 1.99, F3 1.99"}, "bader_charges_e": {"Y1": 2.32, "F4": -0.77}}, {"state": "SiCl₄", "formula": "SiCl₄", "bonded_neighbours_Å": {"Si1": "Cl3 2.02, Cl2 2.02, Cl5 2.02, Cl4 2.02"}, "bader_charges_e": {"Si1": 3.03, "Cl5": -0.76}}, {"state": "SiFCl₃", "formula": "SiCl₃F", "bonded_neighbours_Å": {"Si1": "F2 1.57, Cl3 2.01, Cl4 2.01, Cl5 2.01"}, "bader_charges_e": {"Si1": 3.14, "F2": -0.86, "Cl5": -0.76}}]}, "run_times": ["r²SCAN+rVV10 relaxation in our DFT code, with the learned potential PET-MAD choosing the steps, 11 runs (144 to 148 atoms): 58 to 259 s each on 16 vCPUs (AMD EPYC, Intel Xeon).", "r²SCAN+rVV10 single point in our DFT code, with a search for lower electronic states, 11 runs (144 to 148 atoms): 148 to 549 s each on 16 vCPUs (AMD EPYC, Intel Xeon, Intel Xeon 6975P-C).", "search for low forms with the learned potential PET-MAD and D3(BJ), 10 runs (144 to 148 atoms): 2,554 to 6,171 s each on 16 vCPUs (AMD EPYC, Intel Xeon).", "rev-vdW-DF2 single point in our DFT code, with a search for lower electronic states, 5 runs (144 to 148 atoms): 72 to 109 s each on 16 vCPUs (AMD EPYC, Intel Xeon).", "RPBE single point in our DFT code, with a search for lower electronic states, 5 runs (144 to 148 atoms): 53 to 310 s each on 16 vCPUs (AMD EPYC, Intel Xeon, Intel Xeon 6975P-C).", "HSE06-D3(BJ) single point in our DFT code, with a search for lower electronic states, 5 runs (144 to 148 atoms): 21 to 26 s each on one H100.", "ωB97M-V single point in our DFT code, with a search for lower electronic states, 5 runs (144 to 148 atoms): 54 to 89 s each on one H100.", "search for a molecule's low forms with the learned potential OrbMol-v2, 6 runs (2 to 5 atoms): 9 to 20 s each on 8 vCPUs (AMD EPYC, Intel Xeon).", "r²SCAN+rVV10 relaxation of a molecule in our DFT code, with the learned potential OrbMol-v2 choosing the steps, 6 runs (2 to 5 atoms): 12 to 17 s each on 16 vCPUs (AMD EPYC).", "r²SCAN+rVV10 single point of a molecule in our DFT code, with a search for lower electronic states, 6 runs (2 to 5 atoms): 31 to 63 s each on 8 vCPUs (AMD EPYC, Intel Xeon).", "rev-vdW-DF2 single point of a molecule in our DFT code, with a search for lower electronic states, 6 runs (2 to 5 atoms): 18 to 49 s each on 8 vCPUs (AMD EPYC).", "RPBE single point of a molecule in our DFT code, with a search for lower electronic states, 6 runs (2 to 5 atoms): 9 to 13 s each on 8 vCPUs (AMD EPYC, Intel Xeon).", "HSE06-D3(BJ) single point of a molecule in our DFT code, with a search for lower electronic states, 6 runs (2 to 5 atoms): 17 to 29 s each on 8 vCPUs (AMD EPYC, Intel Xeon).", "ωB97M-V single point of a molecule in our DFT code, with a search for lower electronic states, 6 runs (2 to 5 atoms): 60 to 134 s each on 8 vCPUs (AMD EPYC).", "r²SCAN+rVV10 single point of the bulk crystal in our DFT code, with a search for lower electronic states (16 atoms): 11 s on 16 vCPUs (AMD EPYC).", "rev-vdW-DF2 single point of the bulk crystal in our DFT code, with a search for lower electronic states (16 atoms): 7 s on 16 vCPUs (AMD EPYC).", "RPBE single point of the bulk crystal in our DFT code, with a search for lower electronic states (16 atoms): 6 s on 16 vCPUs (AMD EPYC).", "HSE06-D3(BJ) single point of the bulk crystal in our DFT code, with a search for lower electronic states (16 atoms): 19 s on one H100.", "ωB97M-V single point of the bulk crystal in our DFT code, with a search for lower electronic states (16 atoms): 21 s on one H100."]}